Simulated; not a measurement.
{"formula": "Ti6O", "space_group": "P-31c", "property": "barrier to an atom's migration", "of": {"atom": "O", "mechanism": "vacancy", "path": "the easiest that leads in all three directions"}, "method": {"name": "r²SCAN in a supercell, on paths from nudged elastic bands in the learned potential PET-MAD", "program": "The DFT code, with UPET 0.3.1 and ASE 3.30 for the paths"}, "notes": ["The barrier is the least energy, above the lowest form of one isolated vacancy, at which the hops that were found join into one network in three directions. The energy to make the vacancy, its binding to other defects, and zero-point motion are left out.", "The supercell has 56 atoms and repeats every 9.4 Å, with the crystal's lattice held. The vacancy is neutral, since the crystal is a metal.", "The potential's own values and the size corrections come from structures that the learned potential PET-MAD relaxed and DFT didn't. The potential was trained on r²SCAN.", "Each energy has its own size correction, for the strain between the defect and its periodic copies, which the potential finds in a cell of 168 atoms.", "The search follows a limited number of forms and hops, and can miss a lower path.", "Fixed settings of the search for hops, unless a run says otherwise: BFGS relaxes the defect's forms to 0.015 eV/Å or for 150 steps, whichever comes first. A band starts with 5 to 9 images between its ends, and has springs of 1 eV/Å² and the improved tangent. FIRE moves it to 0.3 eV/Å or for 25 steps, and then, with its top image climbing and looser limits for the others, to 0.04 eV/Å or for 80 steps. A band that passes a resting place is split there. A top image that hasn't settled is then moved on its own, by BFGS. A hop is given up if its ends relax to other places, if over 0.12 eV/Å is left on its top image, or if an atom jumps over 2.2 Å between images. In a larger cell BFGS relaxes each form and saddle to 0.01 eV/Å or for 110 steps, with a saddle kept from moving along its band. Any band still running 120 minutes into the search is stopped, and so is any relaxation at 180 minutes.", "Fixed settings of DFT's correction of a hop: it takes up to 10 quasi-Newton steps, which start from the potential's force constants and move no atom over 0.2 Å. They end once the next is predicted to change the energy by under 0.02 eV, or 0.06 after the last that is allowed, and that change is added. A saddle whose first forces reach 0.15 eV/Å (rms) is also tested by a step off it, if any step is left."], "values": {"barrier_in_all_three_directions_eV": 2.62, "hops_calculated_in_DFT": [{"between": "two O sites", "length_Å": 5.57, "saddle_above_the_lowest_form_eV": 2.62}], "neighbours_of_the_moving_atom": {"at_the_limiting_saddle": "3 Ti at 1.87 to 1.92 Å", "nearest_other_atom_there": "Ti at 2.58 Å", "nearest_Ti_there_had_they_not_moved": "1.58 to 1.81 Å", "nearest_Ti_when_it_is_on_its_lattice_site": "6 at 2.09 Å"}, "size_correction_in_the_barrier_eV": 0.01, "by_the_learned_potential_alone": {"barrier_in_all_three_directions_eV": 2.42, "energies_along_the_limiting_hop_without_size_correction_eV": [0.0, 1.06, 2.23, 1.6, 1.26, 1.68, 2.3, 1.47, 0.31, 1.3, 2.42, 1.72, 1.24, 1.64, 2.27, 1.16, 0.0], "limiting_hop_bows_by_Å": 2.0}}, "structure": {"cell": {"a": 5.103, "c": 9.444}, "sites": [["Ti", "12i", -0.005, 0.3316, 0.619], ["O", "2c", "1/3", "2/3", 0.25]], "relaxed_in": "r²SCAN", "starting_structure": "a measured one from the Crystallography Open Database"}, "ground_state": {"method": "r²SCAN", "program": "dft", "energy_above_hull_meV_per_atom": 0, "magnetic_order": "none"}, "notes_on_the_results": {"notes": ["For the vacancy, DFT's energy is that of a structure which the potential relaxed and DFT didn't, since DFT's forces on it were already small. As the potential relaxes it, the path of the 2.62 eV hop bows 2.0 Å, so there may be other ways between its ends, which weren't followed.", "In the potential, and before any correction for the cell's size, the limiting hop has a resting place on the way, 2.11 eV below the saddle.", "On the potential's vacancy and saddle, r²SCAN found forces of 0.10 eV/Å (rms). Relaxing the saddle in r²SCAN moved atoms by up to 0.08 Å. That took 2 steps for the saddle.", "The easiest path, which crosses the crystal in the ab plane, takes 2.51 eV, by a calculation that rests partly on structures which only the potential relaxed.", "In the supercell the potential has 2.25 eV for the saddle that limits its own easiest path, and on the same structures, with no atom moved, a second potential, PET-OMat, has 2.19 eV."]}, "run_times": {"this_property": ["The learned potential PET-MAD, relaxations and nudged elastic bands for a vacancy's hops (55 atoms, at least 2 paths, minima and saddles relaxed again with 167 atoms): 25 min on 16 vCPUs (AMD EPYC).", "The learned potential PET-MAD, finite-difference Hessian to precondition DFT's steps, 2 runs (55 atoms): 42 to 51 s each on 4 vCPUs (AMD EPYC).", "r²SCAN single point, 4 runs (55 atoms, 80 k-points): 54 s to 2.7 min each on 16 vCPUs (AMD EPYC), summing to 8.2 min.", "Together these used 9.0 vCPU-hours."]}}